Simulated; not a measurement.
{"formula": "TbAlTeO6", "space_group": "P312", "property": "effective masses", "method": {"name": "r²SCAN without spin–orbit coupling or phonons, as the bare bands' conductivity masses, averaged over each edge's carriers at 300 K", "program": "Our DFT code and BoltzTraP2 26.3.1"}, "notes": ["A carrier's mass is the harmonic mean over directions.", "The distance to the next band is the least at one k-point, among the states within 0.1 eV of the edge.", "Real 4f levels, which are left out, can lie within the gap, and then take the place of a band edge.", "Coordinates of k are in the reciprocal axes of the conventional cell.", "The remaining notes are on the crystal's structure and ground state.", "Tb is calculated as trivalent, with its 4f electrons held in the core, so their moment and levels are left out. Its PAW file is pslibrary's, regenerated with an added f projector that was set by agreement with VASP.", "Tb's filled 4f level can really lie above the anions' bands, and narrow the gap greatly.", "The gap in r²SCAN is usually too narrow, unless a real 4f level lies inside it.", "The ground state's values with spin–orbit coupling are our DFT code's without it, plus the changes that VASP finds in r²SCAN, since our DFT code can't add it with our PAW files that hold 4f electrons in the core."], "caution": "Some of these results are doubtful; see the notes after them.", "structure": {"cell": {"a": 5.021, "c": 4.924}, "sites": [["Tb", "1a", 0, 0, 0], ["Al", "1d", "1/3", "2/3", 0.5], ["Te", "1f", "2/3", "1/3", 0.5], ["O", "6l", 0.0018, 0.3675, 0.7149]], "relaxed_in": "r²SCAN", "starting_structure": "a calculated one from the Alexandria database"}, "values": {"electron_mass_mₑ": 0.56, "electron_masses_by_direction_mₑ": {"in the ab plane": 0.55, "along c": 0.59}, "electron_density_of_states_mass_mₑ": 0.54, "effective_density_of_conduction_states_at_300_K_per_cm3": 1e+19, "conduction_bottom_at": "Γ", "distance_to_the_next_conduction_band_eV": 3.06, "hole_mass_mₑ": 4.5, "hole_masses_by_direction_mₑ": {"in the ab plane": 7.1, "along c": 2.6}, "hole_density_of_states_mass_mₑ": 14, "effective_density_of_valence_states_at_300_K_per_cm3": 1.3e+21, "valence_top_at": "near k = (0.25, 0.12, 0)", "distance_to_the_next_valence_band_eV": 0.11}, "ground_state": {"method": "r²SCAN", "program": "our DFT code", "energy_above_hull_meV_per_atom": 0, "magnetic_order_without_4f_moments": "none"}, "notes_on_the_results": {"on_the_method": {"known_error": "We have no test on bands as narrow as its holes', whose masses depend strongly on the functional, and whose real carriers often hop as small polarons."}}, "run_times": {"this_property": ["Our DFT code, r²SCAN single point with band energies, 3 runs (9 atoms, 96 k-points): from 8 s (bands at 1 k-point) to 22 s (bands at 66 k-points) on 4 vCPUs (Intel Xeon), summing to 43 s.", "Our DFT code, r²SCAN single point with band energies, 3 runs (9 atoms, 96 k-points): from 15 s (bands at 300 k-points) to 17 s (bands at 320 k-points) on 16 vCPUs (Intel Xeon), summing to 47 s.", "BoltzTraP2, band interpolation and Boltzmann transport (9 atoms, 6 bands, 396 irreducible k-points): 8 s on 4 vCPUs (AMD EPYC).", "Together these used 16 vCPU-minutes."]}}